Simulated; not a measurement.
{"title": "Zn(C₂H₅)₂(g) + H* → ZnC₂H₅* + C₂H₆(g), at a surface In atom on H-covered InN(0001)", "sort": "exchange with a surface group", "process": "epitaxy on InN from the vapour, or its doping, pretreatment or contamination", "equation": "Zn(C₂H₅)₂(g) + H* → ZnC₂H₅* + C₂H₆(g)", "surface": "H-covered InN(0001): the face that ends in In. Three top atoms in four bear H. The site is a surface In atom. In the equation, * marks a group on the surface.", "molecules": ["diethylzinc"], "series": [{"series": "exchange with a surface group, as the reaction changes (crystal: InN; face: (0001); cover of the other sites: H; at a surface In atom, with one top atom in four uncovered)", "what_changes": "the reaction", "here": "Zn(C₂H₅)₂(g) + H* → ZnC₂H₅* + C₂H₆(g)"}, {"series": "exchange with a surface group, as the crystal changes (reaction: Zn(C₂H₅)₂(g) + H* → ZnC₂H₅* + C₂H₆(g); face: (0001); cover of the other sites: H)", "what_changes": "the crystal", "here": "InN, at a surface In atom, with one top atom in four uncovered"}, {"series": "exchange with a surface group, as the face changes (reaction: Zn(C₂H₅)₂(g) + H* → ZnC₂H₅* + C₂H₆(g); crystal: InN; cover of the other sites: H)", "what_changes": "the face", "here": "(0001), at a surface In atom, with one top atom in four uncovered"}], "method": {"slab": "The slab has 8 atomic layers, and was built at the bulk's r²SCAN+rVV10 lattice constants. Its lowest two layers are held, as is the underside's ending of H on three dangling bonds in four and BF₃ on the fourth. The top's reconstruction and cover were chosen, and weren't tested against others. For this record DFT relaxed all but the 45 held atoms of the slab's 126 (In₄₈B₃N₄₈H₁₈F₉), in a periodic cell of 12.25 by 12.25 Å at 120° (1.30 nm²) that is 30 Å high.", "dft": "Plane-wave PAW DFT in our DFT code, with a cutoff of 570 eV (around which the plane waves fade out), a 2×2 mesh of k-points shifted from Γ by 0.5 and 0.5 of a step, Gaussian smearing of 0.02 eV and a dipole correction. Each gas is one molecule in a box, at the same cutoff. Structures were converged on r²SCAN+rVV10's own forces, to 0.03 eV/Å unless a doubt says otherwise, by our optimiser, in which a learned potential only chooses the next point. Each energy is then a single point with a search for lower electronic states, magnetic ones included. The values in HSE06-D3(BJ), rev-vdW-DF2 and RPBE are such single points on r²SCAN+rVV10's structures, and not those methods' own minima or saddles. RPBE has no dispersion term, so can put a state that dispersion binds, as it does a large adsorbed molecule, far too high.", "search": "Paths were searched with the potential PET-MAD (PET-MAD-S 1.6, learned from r²SCAN without spin), with D3(BJ) added. From 1 choice of reacting atoms it relaxed 422 poses with the bonds half made, tried to climb from 53 of them to saddles, and drove the bonds from 30 other starts, and found 32 paths, repeats included. 3 of the lowest paths were then tried in DFT. A path, or another reaction altogether, may exist.", "zero_point_terms": "They are harmonic, from the vibrations of 20 atoms at and around the reacting bonds, with all the others held. Each is for r²SCAN+rVV10's own states, and needn't suit a method whose value is between others.", "warnings": "The optimiser's points go through the program's interface for dynamics, which can warn of a trajectory's energy whenever the search jumps to an unrelated structure. A real change of electronic state at a given structure shows against its single point, and is then listed as a doubt."}, "known_errors": ["This sort of step hasn't been checked against measurements. Where 17 of our saddles' energies from the gas were set against experiments, mostly for small molecules on silicon and metals, r²SCAN+rVV10 was off by 0.38 eV on average (70% of their mean size), and too low in 16. On the same structures the error was 0.30 eV (55%) in rev-vdW-DF2, 0.28 eV (51%) in RPBE.", "In 94 random steps of this kind, a second search with two to four times the tries found a path more than 0.1 eV lower, or one with no barrier, in 6, where barriers averaged 1.0 eV. Six slower ones hadn't ended, and neither search can find a mechanism that wasn't among its routes.", "On our structures, mostly of non-metals, VASP's single points repeated 133 of r²SCAN+rVV10's barriers to 0.008 eV on average (1% of their mean size), and 159 reaction energies to 0.012 eV (1%). A finer k-mesh moved such values by under 0.01 eV on average (under 1%), and by 0.17 eV at most.", "Energies are electronic ones, extrapolated to no smearing, with no zero-point, thermal or entropy terms and no spin–orbit coupling. They hold for this slab and coverage, and the slab's size wasn't varied for this case."], "reacting_bonds": {"where_the_product's_search_began": "the molecule's C atom bonds to the surface group's H atom, and the rest of the molecule stays on the surface", "bonds_to_form": ["C128–H125"], "bonds_to_break": ["Zn127–C128", "In6–H125"], "pairs_that_the_search_drew_together": ["Zn127–In6"]}, "outcome": "No path for this step was found, so the barrier is unknown. One search ended thus: “It reacted in another way first.” The product is the lowest that a separate search with the potential found, relaxed by DFT.", "values": [{"quantity": "barrier", "definition": "No path was found.", "eV": null}, {"quantity": "adsorption energy", "definition": "The energy of the adsorbed complex less that of the reactants apart. It's negative where the gas binds, before it reacts. Only places near the reacting sites were searched.", "eV": {"r²SCAN+rVV10": -1.18, "HSE06-D3(BJ)": -1.27, "rev-vdW-DF2": -0.89, "RPBE": 0.07}, "agreement": "The slab's 3 methods with dispersion agree on the sign, and span 0.38 eV, or 32% of r²SCAN+rVV10's value. RPBE, without dispersion, has the opposite sign to r²SCAN+rVV10.", "zero_point_term_to_add_eV": {"r²SCAN+rVV10": 0.02}}, {"quantity": "reaction energy", "definition": "The energy of the products apart less that of the reactants apart. It's negative where the step releases energy.", "eV": {"r²SCAN+rVV10": -1.52, "HSE06-D3(BJ)": -1.55, "rev-vdW-DF2": -1.42, "RPBE": -1.14}, "agreement": "The slab's 3 methods with dispersion agree on the sign, and span 0.13 eV, or 9% of r²SCAN+rVV10's value. RPBE, without dispersion, has the same sign as r²SCAN+rVV10.", "zero_point_term_to_add_eV": {"r²SCAN+rVV10": 0.13}}], "states": {"about": "All of these are r²SCAN+rVV10's, unless a key names another method. An atom's number is its place in the cell, and a bonded neighbour is any atom within about 1.3 times the sum of the covalent radii, which at a saddle can be a mere contact. Energies count from the surface before the step, with any arriving gas far away. Stiff vibrations are the harmonic ones above 1300 cm⁻¹, of the atoms around the reacting bonds alone. A slab's gap and edges are those of the whole thin slab at its k-points, surface states and underside included, so they aren't the material's own. Those points omit Γ, so they can overstate even the slab's gap, and serve only to compare states. Where a molecule has no bound empty level, its LUMO is a state of its box. The dipole is the whole cell's, and is positive where its positive end is on top.", "in_order": [{"state": "the surface before the step", "is": "a minimum", "lengths_Å": {"In6–H125": 1.73}, "stiff_vibrations_per_cm": [1778], "bonded_neighbours_Å": {"In6": "H125 1.73, N17 2.18, N16 2.20, N20 2.20", "H125": "In6 1.73"}, "bader_charges_e": {"In6": 1.39, "H125": -0.34}, "gap_eV": {"r²SCAN+rVV10": 1.37, "HSE06-D3(BJ)": 1.99}, "band_edges_from_the_vacuum_eV": {"r²SCAN+rVV10": {"highest_filled": -6.63, "lowest_empty": -5.27}, "HSE06-D3(BJ)": {"highest_filled": -7.07, "lowest_empty": -5.08}}, "dipole_e_Å": 0.76}, {"state": "the arriving gas", "is": "a molecule of ZnC₄H₁₀", "lengths_Å": {"Zn127–C128": 1.93}, "bonded_neighbours_Å": {"Zn127": "C128 1.93, C135 1.93", "C128": "H134 1.10, H133 1.10, C129 1.53, Zn127 1.93"}, "bader_charges_e": {"Zn127": 0.78, "C128": -0.31}, "homo_lumo_gap_eV": {"r²SCAN+rVV10": 5.11, "HSE06-D3(BJ)": 5.47}}, {"state": "the adsorbed complex", "is": "a minimum off the path, the lowest that was found with the gas whole, which may lie at another site", "energy_eV": -1.18, "lengths_Å": {"Zn127–C128": 1.95, "C135–In10": 2.67, "Zn127–H121": 2.01}, "bonded_neighbours_Å": {"In10": "N22 2.13, N24 2.13, N20 2.14, C135 2.67", "H121": "In8 1.78", "Zn127": "C128 1.95, C135 2.01", "C128": "H134 1.09, H133 1.10, C129 1.53, Zn127 1.95", "C135": "H141 1.11, H140 1.11, C136 1.52, Zn127 2.01, In10 2.67"}, "bader_charges_e": {"In10": 1.5, "H121": -0.38, "Zn127": 0.82, "C128": -0.28, "C135": -0.33, "sum over the atoms from the gas": 0.04}, "gap_eV": {"r²SCAN+rVV10": 0.95, "HSE06-D3(BJ)": 1.54}, "dipole_e_Å": 0.95, "other_bonds_since_the_reactants": "In10–C135 formed"}, {"state": "the surface after the step", "is": "a minimum", "lengths_Å": {"Zn127–In6": 2.65}, "bonded_neighbours_Å": {"In6": "N17 2.21, N16 2.26, N20 2.26, Zn127 2.65", "Zn127": "C135 1.97, In6 2.65, In8 3.24, In4 3.26"}, "bader_charges_e": {"In6": 0.94, "Zn127": 0.55}, "gap_eV": {"r²SCAN+rVV10": 0.53, "HSE06-D3(BJ)": 0.84}, "band_edges_from_the_vacuum_eV": {"r²SCAN+rVV10": {"highest_filled": -5.5, "lowest_empty": -4.97}, "HSE06-D3(BJ)": {"highest_filled": -5.77, "lowest_empty": -4.94}}, "dipole_e_Å": 0.96, "other_bonds_since_the_reactants": "In4–Zn127 and In8–Zn127 formed"}, {"state": "the leaving gas", "is": "a molecule of C₂H₆", "lengths_Å": {"C128–H125": 1.09}, "bonded_neighbours_Å": {"H125": "C128 1.09", "C128": "H125 1.09, H133 1.09, H134 1.09, C129 1.52"}, "bader_charges_e": {"H125": -0.02, "C128": 0.06}, "homo_lumo_gap_eV": {"r²SCAN+rVV10": 8.37, "HSE06-D3(BJ)": 8.77}}]}, "structures": {"about": "Positions in Å of the reacting groups and the atoms that hold them, with the vacuum along +z. The slab is periodic in its plane, so two bonded atoms may be printed a cell apart. The minima and saddles are r²SCAN+rVV10's.", "the surface before the step": "In4 7.16 1.75 17.40; In6 4.06 3.54 17.40; In8 7.16 5.33 17.40; N16 5.12 1.80 16.56; N17 2.04 3.54 16.58; N20 5.12 5.27 16.56; H125 4.11 3.54 19.13", "the surface after the step": "In4 7.13 1.78 17.32; In6 4.10 3.54 17.54; In8 7.13 5.31 17.31; N16 5.10 1.78 16.53; N17 2.09 3.54 16.63; N20 5.10 5.29 16.52; Zn127 5.70 3.57 19.65; C135 6.05 3.61 21.59; C136 7.53 3.64 21.92; H137 7.70 3.61 23.00; H138 8.06 2.79 21.49; H139 8.01 4.55 21.54; H140 5.53 4.50 21.97; H141 5.55 2.73 22.01"}, "run_times": ["relaxations with the learned potential PET-MAD and D3(BJ) (126 atoms): 32 s on 8 vCPUs (Intel Xeon).", "search for the step's paths with the learned potential PET-MAD and D3(BJ), 2 runs (141 atoms): 2,821 to 4,349 s each on 16 vCPUs (AMD EPYC).", "r²SCAN+rVV10 relaxation in our DFT code, with the learned potential PET-MAD choosing the steps, 7 runs (126 to 141 atoms): 122 to 639 s each on 16 vCPUs (AMD EPYC, Intel Xeon).", "r²SCAN+rVV10 single point in our DFT code, with a search for lower electronic states, 7 runs (126 to 141 atoms): 328 to 896 s each on 16 vCPUs (AMD EPYC, AMD EPYC 9755, Intel Xeon, Intel Xeon Platinum 8259CL).", "r²SCAN+rVV10 relaxation of a molecule in our DFT code, with the learned potential PET-MAD choosing the steps, 2 runs (8 to 15 atoms): 24 to 122 s each on 8 vCPUs (AMD EPYC, Intel Xeon).", "r²SCAN+rVV10 single point of a molecule in our DFT code, with a search for lower electronic states, 2 runs (8 to 15 atoms): 23 to 101 s each on 8 vCPUs (AMD EPYC 9755, Intel Xeon).", "r²SCAN+rVV10 search for saddles and their ends in our DFT code, with the learned potential PET-MAD choosing the steps, 2 runs (141 atoms): 3,337 to 4,352 s each on 16 vCPUs (AMD EPYC).", "search for the lowest product with the learned potential PET-MAD and D3(BJ) (141 atoms): 365 s on 16 vCPUs (Intel Xeon).", "rev-vdW-DF2 single point of a molecule in our DFT code, with a search for lower electronic states, 2 runs (8 to 15 atoms): 15 to 22 s each on 8 vCPUs (AMD EPYC).", "RPBE single point of a molecule in our DFT code, with a search for lower electronic states, 2 runs (8 to 15 atoms): 12 to 13 s each on 8 vCPUs (AMD EPYC, AMD EPYC 9755).", "HSE06-D3(BJ) single point of a molecule in our DFT code, with a search for lower electronic states, 2 runs (8 to 15 atoms): 16 to 31 s each on 8 vCPUs (AMD EPYC).", "rev-vdW-DF2 single point in our DFT code, with a search for lower electronic states, 4 runs (126 to 141 atoms): 189 to 439 s each on 16 vCPUs (AMD EPYC, AMD EPYC 9755).", "RPBE single point in our DFT code, with a search for lower electronic states, 4 runs (126 to 141 atoms): 146 to 393 s each on 16 vCPUs (AMD EPYC, AMD EPYC 9755).", "HSE06-D3(BJ) single point in our DFT code, with a search for lower electronic states (126 atoms): 2,280 s on 16 vCPUs (Intel Xeon).", "HSE06-D3(BJ) single point in our DFT code, with a search for lower electronic states, 3 runs (133 to 141 atoms): 35 to 40 s each on one H100.", "r²SCAN+rVV10 force constants by finite differences in our DFT code, 4 runs (126 to 141 atoms): 2,673 to 3,535 s each on 16 vCPUs (AMD EPYC, Intel Xeon).", "r²SCAN+rVV10 force constants by finite differences in our DFT code, 2 runs (8 to 15 atoms): 189 to 745 s each on 8 vCPUs (AMD EPYC 9755, Intel Xeon)."]}